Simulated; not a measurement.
{"subject": "a clean grain boundary", "material": "Ta (bcc)", "boundary": "Σ5 (430)/(100)[001] asymmetric tilt boundary", "method": "Plane-wave PAW DFT in our DFT code, at 0 K, without vibrations or spin–orbit coupling. The cell is a periodic bicrystal of 82 atoms, with two equivalent boundaries about 14 Å apart. r²SCAN relaxed its atoms (to 0.01 eV/Å, from a shaken start in place of the program's test for saddles) and its third vector, with the other two held at r²SCAN's bulk lattice. The boundary's energy is the bicrystal's excess over the perfect crystal, on the same k-points in the plane. The work of separation is the energy to part one boundary into two faces in the same repeat, so it has no plastic work and no larger reconstruction. The faces are as the cut leaves them, and may keep part of the boundary. r²SCAN relaxed the faces on a coarser mesh, and their energy is on the bicrystal's. The values in PBEsol and RPBE are single points on r²SCAN's structures, scaled evenly to each method's own bulk volume. The bicrystal's mesh has 64 k-points, a Gaussian smearing of 0.15 eV is extrapolated to none, and the smooth cutoff's middle is 450 eV in r²SCAN, 450 eV in PBEsol and 450 eV in RPBE. The search for lower electronic states was on for these energies.", "search": "Potentials only proposed the structures. 1,066 trials, many with annealing, varied the grains' slide and the boundary's number of atoms, in repeats of up to 2 coincidence cells. Most ran on the learned potential NEP89, and the learned potential PET-MAD ranked the best. The first two searches, which were independent, ended on the same energy. r²SCAN relaxed 3 candidates, and this is the lowest that ended soundly, or the simplest within 0.003 J/m² plus 0.7% of it. The cut is the weakest that the potential found among 61 flat and wavy ones.", "lab_check": "This sort missed its lab check, of clean boundaries in metals. The median of three of our higher-energy boundaries stood for a polycrystal. The energies were measured hot, and ours are at 0 K. Works of separation are unchecked.", "our_tests": "These are of samples from all our crystals. Of 62 boundaries searched again, about three times as long and from other seeds, 4 fell by 3 to 5% in energy and no other by over 1%. In 30, grains 1.7 times as thick changed the energy by 1.3% on average (at most 6.5%), and the excess volume by 0.03 Å (10% of its mean). Relaxing 13 again, with no symmetry and the program's own tolerances and test for saddles, left 12 within 0.5%, while one grain of the other transformed. On six, VASP's r²SCAN was within 3% of our DFT code's in the work of separation, and in the energy within 4%, or 0.003 J/m² for a twin of 0.02.", "geometry": {"disorientation_deg": 36.9, "lower_grain's_directions": {"x": "[001]", "y": "[3-40]"}, "r²SCAN_lattice_constants_A": [3.305, 3.305, 3.305], "in_series": ["the misorientation of the (310) twin, on other planes through [001], at 18.4° (the plane's inclination to (310))"]}, "boundary_energy_J_m2": {"r²SCAN": 1.603, "PBEsol": 1.605, "RPBE": 1.468}, "work_of_separation_J_m2": {"r²SCAN": 3.88, "PBEsol": 4.03, "RPBE": 3.31}, "agreement": "The methods agree on the sign of the boundary's energy, and span 9% of r²SCAN's value. The methods agree on the sign of the work of separation, and span 19% of r²SCAN's value.", "r²SCAN_plain_faces": {"about": "r²SCAN relaxed the perfect crystal's slab, 14 Å thick or more and in its smallest repeat, at the flat cut on this plane that the potential found weakest. Where the grains' planes differ, it's the mean of their two slabs. The work to those faces is the work of that cleaving less the boundary's energy.", "work_of_cleaving_the_perfect_crystal_J_m2": 5.34, "work_of_separation_to_those_faces_J_m2": 3.74}, "r²SCAN_form": {"about": "A bond joins atoms within 3.99 Å. An atom is disturbed if its nearest shells, of twelve or more atoms, lie, as a root mean square, over a tenth of the shortest bond from their places in either grain. A hole's radius is the distance from its middle to the nearest nucleus. Counts are for one boundary.", "excess_volume_A3_per_A2": 0.23, "repeat_in_coincidence_cells": 1, "repeat's_area_A2": 54.6, "the_boundary's_plane_is": "no mirror or glide plane", "disturbed_atoms_per_nm2": 29.3, "net_bonds_missing_per_nm2": 9.2, "bonds_cut_in_separation_per_nm2": 47.6, "shortest_distances_A": {"bicrystal": {"Ta–Ta": 2.64}, "bulk": {"Ta–Ta": 2.86}}, "roomiest_hole's_radius_A": {"bicrystal": 2.28, "bulk": 1.85}}, "r²SCAN_sites": {"about": "The 12 most disturbed of the boundary's unlike sites, and then the bulk's.", "columns": ["element", "height_over_the_boundary_A", "in_each_repeat", "bonds", "shortest_bond_A", "mean_bond_A", "voronoi_volume_A3", "bader_charge_e"], "rows": [["Ta", 1.39, 1, 13, 2.77, 3.09, 19.2, -0.14], ["Ta", -0.31, 1, 14, 2.81, 3.13, 19.7, 0.06], ["Ta", -0.03, 1, 12, 2.69, 2.98, 17.4, -0.43], ["Ta", -0.94, 1, 16, 2.88, 3.24, 20.5, 0.22], ["Ta", 1.61, 1, 12, 2.69, 2.99, 17.9, -0.29], ["Ta", -1.35, 1, 12, 2.64, 3.02, 18.2, -0.35], ["Ta", -1.96, 1, 13, 2.73, 3.01, 17.9, -0.05], ["Ta", -0.66, 1, 12, 2.69, 3.03, 19.6, 0.08], ["Ta", -0.87, 1, 14, 2.81, 3.13, 18.8, 0.02], ["Ta", 1.24, 1, 14, 2.64, 3.19, 20.4, 0.12], ["Ta", -2.26, 1, 14, 2.69, 3.15, 19.4, 0.05], ["Ta", 1.32, 1, 15, 2.77, 3.18, 19.1, 0.07], ["Ta", "bulk", null, 14, 2.86, 3.05, 18.0, 0.0]]}, "r²SCAN_other_forms": [{"repeat_in_coincidence_cells": 1, "boundary_energy_J_m2": 1.608, "excess_volume_A3_per_A2": 0.25}, {"repeat_in_coincidence_cells": 1, "boundary_energy_J_m2": 1.608, "excess_volume_A3_per_A2": 0.21}], "r²SCAN_structure": {"about": "The relaxed bicrystal, in Cartesian Å. One boundary lies at z = 13.78, and the other at about 0.", "cell": [[3.305, 0.0, 0.0], [0.0, 16.524, 0.0], [0.0, 7.491, 27.551]], "atoms": ["Ta 2.48 0.39 0.49", "Ta 2.48 4.10 0.77", "Ta 0.83 6.76 1.12", "Ta 2.48 9.13 1.33", "Ta 2.48 13.74 1.41", "Ta 0.83 11.41 1.81", "Ta 0.83 15.91 2.42", "Ta 2.48 1.90 2.72", "Ta 0.83 4.18 3.09", "Ta 2.48 6.44 3.37", "Ta 0.83 8.75 3.63", "Ta 2.48 11.08 3.97", "Ta 0.83 13.41 4.12", "Ta 2.48 15.68 4.64", "Ta 0.83 1.47 5.01", "Ta 2.48 3.77 5.37", "Ta 0.83 6.12 5.68", "Ta 2.48 8.44 5.97", "Ta 0.83 10.76 6.25", "Ta 2.48 13.05 6.53", "Ta 0.83 15.35 6.92", "Ta 2.48 17.70 7.32", "Ta 0.83 3.47 7.70", "Ta 2.48 5.76 7.99", "Ta 0.83 8.08 8.27", "Ta 2.48 10.40 8.55", "Ta 0.83 12.75 8.86", "Ta 2.48 15.05 9.23", "Ta 0.83 17.37 9.60", "Ta 2.48 3.12 10.12", "Ta 0.83 5.44 10.26", "Ta 2.48 7.77 10.61", "Ta 0.83 10.08 10.87", "Ta 2.48 12.35 11.14", "Ta 0.83 14.62 11.52", "Ta 2.48 17.13 11.82", "Ta 2.48 5.12 12.43", "Ta 0.83 19.31 12.83", "Ta 0.83 7.40 12.91", "Ta 2.48 9.76 13.11", "Ta 0.83 12.42 13.47", "Ta 0.83 16.14 13.75", "Ta 2.48 17.95 14.99", "Ta 2.48 4.62 15.01", "Ta 2.48 14.37 15.09", "Ta 2.48 7.68 15.16", "Ta 2.48 11.21 15.39", "Ta 0.83 19.50 16.65", "Ta 0.83 16.18 16.72", "Ta 0.83 6.19 16.81", "Ta 0.83 9.45 16.81", "Ta 0.83 12.88 16.83", "Ta 2.48 17.84 18.32", "Ta 2.48 21.08 18.38", "Ta 2.48 14.53 18.42", "Ta 2.48 7.86 18.45", "Ta 2.48 11.15 18.47", "Ta 0.83 16.19 20.00", "Ta 0.83 19.47 20.03", "Ta 0.83 12.85 20.08", "Ta 0.83 6.19 20.10", "Ta 0.83 9.48 20.12", "Ta 2.48 14.53 21.67", "Ta 2.48 17.83 21.68", "Ta 2.48 11.16 21.71", "Ta 2.48 21.07 21.76", "Ta 2.48 7.82 21.79", "Ta 0.83 12.86 23.32", "Ta 0.83 16.16 23.34", "Ta 0.83 9.48 23.37", "Ta 0.83 19.46 23.41", "Ta 0.83 22.70 23.47", "Ta 2.48 11.14 24.95", "Ta 2.48 14.56 24.97", "Ta 2.48 17.82 24.98", "Ta 2.48 7.84 25.07", "Ta 2.48 21.04 25.14", "Ta 0.83 12.81 26.40", "Ta 0.83 16.33 26.62", "Ta 0.83 9.65 26.69", "Ta 0.83 19.40 26.77", "Ta 0.83 22.59 26.79"]}, "run_times": ["search for the boundary's low forms, on the learned potential NEP89 (in LAMMPS) and the learned potential PET-MAD, 2 runs: 344 to 418 s each on 16 vCPUs (AMD EPYC).", "r²SCAN relaxation of the bulk, in our DFT code (1 atoms): 16 s on 16 vCPUs (AMD EPYC).", "r²SCAN relaxation of one form of the boundary, with single points of it and of the perfect crystal, in our DFT code, 3 runs (82 to 87 atoms): 666 to 1,392 s each on 16 vCPUs (Intel Xeon).", "r²SCAN single points of the bicrystal and the perfect crystal, in our DFT code (82 atoms): 5,269 s on 16 vCPUs (Intel Xeon).", "search for the weakest cut, on the learned potential PET-MAD (82 atoms): 80 s on 16 vCPUs (AMD EPYC).", "r²SCAN relaxation and single point of the cleaved cell, in our DFT code (82 atoms): 1,828 s on 16 vCPUs (AMD EPYC).", "PBEsol relaxation of the bulk, in our DFT code (1 atoms): 15 s on 16 vCPUs (AMD EPYC).", "PBEsol single points of the bicrystal and the perfect crystal, in our DFT code (82 atoms): 52 s on one H100.", "PBEsol single point of the cleaved cell, in our DFT code (82 atoms): 31 s on one H100.", "RPBE relaxation of the bulk, in our DFT code (1 atoms): 19 s on 16 vCPUs (AMD EPYC).", "RPBE single points of the bicrystal and the perfect crystal, in our DFT code (82 atoms): 53 s on one H100.", "RPBE single point of the cleaved cell, in our DFT code (82 atoms): 30 s on one H100.", "r²SCAN single points of the bicrystal and the perfect crystal, in our DFT code, 2 runs (84 to 87 atoms): 113 to 133 s each on one H100.", "search for the perfect crystal's weakest flat cut, on the learned potential PET-MAD (43 atoms): 24 s on 8 vCPUs (AMD EPYC).", "r²SCAN relaxation and single point of the cleaved cell, in our DFT code (43 atoms): 39 s on one H100.", "r²SCAN relaxation and single point of the cleaved cell, in our DFT code (9 atoms): 305 s on 8 vCPUs (Intel Xeon)."]}